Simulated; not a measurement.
{"formula": "C14H10CuN2O11Sr", "space_group": "P-1", "property": "magnetic ground state among collinear orders", "method": {"name": "r²SCAN+rVV10", "program": "dft", "known_error": "On insulators without a U in our tests, it told rightly whether a magnet has a net moment or is an antiferromagnet in 124 of 135, missed measured ordered moments by 0.4 μB on average, and gave an order to 9 of 22 that really have none. Its competing phases and elements may have used any of our builds. Put on one zero, their energies agreed within 0.13 meV per atom in nine of ten, but about one magnetic run in fifty ended in another state."}, "notes": ["The moments are spins alone, and a site's is that within a sphere whose radius is about 0.4 of its atom's shortest bond.", "A label such as O5 counts that element's sites, in the structure's order.", "r²SCAN binds monovalent Cu in oxides too weakly against divalent Cu and the metal, by about 0.1 eV for each Cu atom in our test against measurement. So it makes Cu₂O unstable against CuO and Cu, though the real one is stable.", "Without a U, the gap in r²SCAN+rVV10 of a compound with moments on an open d shell can be several times too narrow."], "caution": "Some of these results are doubtful; see the notes after them.", "values": {"magnetic_order": "antiferromagnetic", "kind_of_order_is_decided_in_this_method": true, "net_moment_μB_per_formula_unit": 0.0, "site_moments_μB": {"Cu": [0.66, -0.66], "O5": [0.06, -0.06], "O9": [0.04, -0.04], "N1": [0.06, -0.06], "N2": [0.04, -0.04]}, "list_of_orders": [{"order": "spins opposed in all of the Cu–Cu pairs at 5.60 Å, none at 7.24 Å, all at 7.30 Å and all at 7.35 Å", "energy_meV_per_magnetic_atom": -1.1}, {"order": "spins opposed in all of the Cu–Cu pairs at 5.60 Å, none at 7.24 Å, none at 7.30 Å and all at 7.35 Å", "energy_meV_per_magnetic_atom": -1.1}, {"order": "the ground state's order (spins opposed in all of the Cu–Cu pairs at 5.60 Å, all at 7.24 Å, all at 7.30 Å and all at 7.35 Å)", "energy_meV_per_magnetic_atom": -1.1}, {"order": "spins opposed in all of the Cu–Cu pairs at 5.60 Å, all at 7.24 Å, none at 7.30 Å and all at 7.35 Å", "energy_meV_per_magnetic_atom": -1.1}, {"order": "parallel spins", "energy_meV_per_magnetic_atom": 0}]}, "structure": {"cell": {"a": 9.048, "b": 9.585, "c": 10.177, "alpha": 107.39, "beta": 91.42, "gamma": 116.31}, "sites": [["Sr", "2i", 0.0841, 0.3993, 0.1186], ["Cu", "2i", 0.3298, 0.1754, 0.8084], ["C", "2i", 0.0149, 0.7606, 0.1934], ["C", "2i", 0.086, 0.7819, 0.4426], ["C", "2i", 0.0923, 0.8588, 0.3448], ["C", "2i", 0.1493, 0.8263, 0.7034], ["C", "2i", 0.1532, 0.8831, 0.5811], ["C", "2i", 0.1643, 0.0302, 0.3874], ["C", "2i", 0.2291, 0.123, 0.5278], ["C", "2i", 0.2945, 0.3022, 0.5901], ["C", "2i", 0.2964, 0.3968, 0.5095], ["C", "2i", 0.3525, 0.5652, 0.5743], ["C", "2i", 0.3633, 0.6736, 0.4886], ["C", "2i", 0.3937, 0.5282, 0.7937], ["C", "2i", 0.4033, 0.6316, 0.7189], ["C", "2i", 0.441, 0.5993, 0.9509], ["O", "2i", 0.0018, 0.3835, 0.8554], ["O", "2i", 0.0299, 0.1716, 0.8765], ["O", "2i", 0.0719, 0.6767, 0.6864], ["O", "2i", 0.156, 0.1708, 0.1443], ["O", "2i", 0.225, 0.944, 0.8214], ["O", "2i", 0.2431, 0.7721, 0.9836], ["O", "2i", 0.3018, 0.6017, 0.3587], ["O", "2i", 0.352, 0.5281, 0.0242], ["O", "2i", 0.4206, 0.2648, 0.0027], ["O", "2i", 0.4355, 0.8265, 0.5516], ["O", "2i", 0.4327, 0.8541, 0.248], ["N", "2i", 0.2228, 0.0474, 0.6194], ["N", "2i", 0.3416, 0.3658, 0.7312], ["H", "2i", 0.029, 0.6484, 0.4135], ["H", "2i", 0.0819, 0.052, 0.1188], ["H", "2i", 0.1684, 0.0898, 0.3118], ["H", "2i", 0.2481, 0.1833, 0.0927], ["H", "2i", 0.2553, 0.3411, 0.3969], ["H", "2i", 0.2745, 0.8648, 0.9504], ["H", "2i", 0.3101, 0.8119, 0.0762], ["H", "2i", 0.3813, 0.7715, 0.2944], ["H", "2i", 0.4473, 0.7623, 0.7744], ["H", "2i", 0.4712, 0.9621, 0.3214]], "relaxed_in": "r²SCAN+rVV10", "starting_structure": "a measured one from the Crystallography Open Database"}, "ground_state": {"method": "r²SCAN+rVV10", "program": "dft", "energy_above_hull_meV_per_atom": 158}, "notes_on_the_results": {"notes": ["By their coarse meshes of k-points, the list's energies can be several meV off.", "Spins are opposed in all of the Cu–Cu pairs at 5.60 Å and in all at 7.24 Å. The spins form alternating (001) layers, 3.7 to 5.9 Å apart.", "This is the lowest state found from 17 collinear starts. The list's distances and energies, per Cu, are from rougher runs with fewer k-points, on the structure relaxed from parallel spins. With the full k-points, and relaxed only where that promised a gain, this state lies 1.1 meV per Cu below parallel spins. Relaxing this order promised next to no gain, so its structure is the one to which the parallel start relaxed. The list leaves out further states, from −1.1 up."]}}